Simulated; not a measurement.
{"formula": "ZrWAl6", "space_group": "P4/mmm", "property": "relaxed structure and formation energy", "method": {"name": "r²SCAN", "program": "dft", "known_error": "On alloys and other crystals with few anions or none in our tests, it missed measured formation enthalpies by 0.05 eV per atom and volumes by 1.5% on average. Its competing phases and elements may have used any of our builds. Put on one zero, their energies agreed within 0.13 meV per atom in nine of ten, but about one magnetic run in fifty ended in another state."}, "notes": ["A learned potential took the relaxation's first steps, and DFT finished it. No distortion of lower symmetry was looked for, except any that an order of spins or orbitals brings, so the crystal may be unstable against one.", "The values with spin–orbit coupling rest on a further run, with no atom moved. All the others leave it out.", "The hull is built from a list of measured and predicted phases of these elements, in the same method. Most of those were relaxed by a learned potential and then loosely by DFT, which in a few left the potential's cell as it was.", "In our tests the cohesive energies of 22 transition metals missed by 0.4 eV per atom on average, and a compound carries its elements' errors in proportion.", "The states at the Fermi level are averaged over about 0.1 eV.", "A label such as Al1 counts that element's sites, in the structure's order.", "The formation energy is relative to ω-Zr (lower in r²SCAN than its usual form), bcc W and fcc Al.", "Our list of phases has no other structure of this formula, so none was compared."], "values": {"formation_energy_eV_per_atom": -0.333, "energy_above_hull_meV_per_atom": 30, "cohesive_energy_eV_per_atom": 4.73, "band_gap_eV": 0.0, "states_at_fermi_level_per_eV_per_atom": 0.31, "unenhanced_sommerfeld_coefficient_mJ_per_K2_per_mol_of_atoms": 0.74, "density_g_per_cm3": 5.67, "volume_Å3_per_atom": 15.99, "magnetic_order": "none", "formation_energy_with_spin_orbit_eV_per_atom": -0.324, "band_gap_with_spin_orbit_eV": 0.0, "states_at_fermi_level_with_spin_orbit_per_eV_per_atom": 0.3, "dimensions_of_bonding": 3, "is_polar": false, "nearest_neighbours_Å": {"Al–Al": 2.73, "W–Al": 2.73, "Zr–Al": 2.73}, "neighbours": {"Zr": "12 Al (4 at 2.73 and 8 at 2.93 Å) [cuboctahedron]", "W": "12 Al (4 at 2.73 and 8 at 2.84 Å) [cuboctahedron]", "Al1": "4 W at 2.73 Å and 8 Al at 2.84 Å [cuboctahedron]", "Al2": "4 Zr at 2.73 Å and 8 Al at 2.93 Å [cuboctahedron]", "Al3": "8 Al (4 at 2.73, 2 at 2.84 and 2 at 2.93 Å), 2 W at 2.84 Å and 2 Zr at 2.93 Å [cuboctahedron]"}, "shortest_distances_of_other_pairs_Å": {"Zr–Zr": 3.86, "W–W": 3.86}, "lowest_mixture_of_other_formulas": [{"formula": "WAl3", "space_group": "C2/m", "share_of_atoms": 0.5, "formation_energy_eV_per_atom": -0.199, "structure_is_by_analogy": true}, {"formula": "ZrAl3", "space_group": "I4/mmm", "share_of_atoms": 0.5, "formation_energy_eV_per_atom": -0.525, "structure_is_from": "the Materials Project"}], "energy_above_that_mixture_meV_per_atom": 30}, "structure": {"cell": {"a": 3.861, "c": 8.582}, "sites": [["Zr", "1a", 0, 0, 0], ["W", "1d", 0.5, 0.5, 0.5], ["Al", "1b", 0, 0, 0.5], ["Al", "1c", 0.5, 0.5, 0], ["Al", "4i", 0, 0.5, 0.2573]], "relaxed_in": "r²SCAN", "before_relaxation": {"source": "a calculated one, made by putting other elements into a structure from the Materials Project or the Crystallography Open Database and relaxing it with the learned potential PET-OMat", "space_group": "P4/mmm", "cell": {"a": 3.879, "c": 8.642}, "sites": [["Zr", "1a", 0, 0, 0], ["W", "1d", 0.5, 0.5, 0.5], ["Al", "1b", 0, 0, 0.5], ["Al", "1c", 0.5, 0.5, 0], ["Al", "4i", 0, 0.5, 0.2582]]}}, "notes_on_the_results": {"notes": ["No lower state came from starting with parallel or opposed spins."]}, "run_times": {"relaxation_and_ground_state": ["The learned potential PET-MAD, first guess at the structure, which DFT may not use (8 atoms): 12 s on 4 vCPUs (Intel Xeon).", "r²SCAN single point, 9 runs: from 4 s (8 atoms, 256 k-points, light settings) to 24 s (16 atoms, 128 k-points, spin-polarised, light settings) on 4 vCPUs (Intel Xeon), summing to 1.9 min.", "r²SCAN relaxation (8 atoms, 294 k-points, 6 steps): 8 s on 4 vCPUs (AMD EPYC 9R45).", "r²SCAN single point with band energies (8 atoms, 384 k-points, bands at 164 k-points): 9 s on 4 vCPUs (Intel Xeon Platinum 8488C).", "r²SCAN single point with density of states (8 atoms, 144 k-points, 1,152-point k-mesh for the density of states): 11 s on 4 vCPUs (Intel Xeon).", "r²SCAN+SOC single point with density of states (8 atoms, 144 k-points, 1,152-point k-mesh for the density of states): 25 s on 4 vCPUs (Intel Xeon).", "Together these used 12 vCPU-minutes."]}}